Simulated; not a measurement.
{"formula": "Ca2MgZn3", "space_group": "P6_3/mmc", "property": "optical response and colour of a metal", "method": {"name": "r²SCAN", "program": "dft", "known_error": "In our tests on 21 metals, its reflectance near 633 nm missed the measured one by 4 percentage points in the median, but by 19 to 28 in copper, TiN and AuAl₂, and in an earlier test by 38 in VN."}, "notes": ["The spectrum is that of independent particles, without local fields or spin–orbit coupling. The free electrons' damping isn't calculated, but taken as 0.1 eV. The transitions between bands are smeared by 0.1 eV, and their lifetimes, which would smooth peaks and dips, are left out.", "A reflectance is a flat surface's at normal incidence, and the colour is that of its mirror reflection in daylight. They and ε are means over polarisations. The film is free-standing and has that mean ε, and the sunlight is AM1.5G. The sphere is far smaller than the wavelength, and a value for a range is a mean over photon energy.", "The lowest plasmon is taken as the first energy at which ε₁ rises through zero with an ε₂ under 2, or under 5 if that zero is sharp. The strongest peak of energy loss can lie far higher. Over 8 eV ε₁ often grazes zero, so the plasmon can be many eV wide, and another zero could have counted. Its energy hasn't been tested against measurement."], "structure": {"cell": {"a": 5.718, "c": 9.129}, "sites": [["Ca", "4f", "1/3", "2/3", 0.0647], ["Mg", "2a", 0, 0, 0], ["Zn", "6h", 0.8258, 0.6516, 0.25]], "relaxed_in": "r²SCAN", "starting_structure": "a calculated one from the Alexandria database"}, "values": {"unscreened_plasma_energy_of_free_electrons_eV": 4.84, "least_unscreened_plasma_energy_over_polarisations_eV": 4.53, "polarisation_of_plasmon_and_onset": "none, as they are those of the mean ε", "lowest_plasmon_eV": 11.23, "interband_onset_eV": null, "reflectance_percent": {"450 nm": 74, "550 nm": 76, "633 nm": 81, "650 nm": 81}, "permittivity_at_633_nm": {"ε1": -18, "ε2": 11}, "interband_ε2": {"0.5 eV": 95, "0.75 eV": 60, "1 eV": 44, "1.25 eV": 26, "1.5 eV": 18, "2 eV": 9.2, "3 eV": 3.4, "5 eV": 3.9}, "plasmonic_quality_−ε1/ε2_at_633_nm": 1.7, "colour_CIELAB": {"L*": 90, "a*": 1, "b*": 3, "C*": 4}, "sunlight_absorbed_by_an_opaque_piece_percent": 22, "daylight_through_a_10_nm_film_percent": 37, "width_of_hyperbolic_range_eV": 0.0, "absorption_of_a_small_sphere_in_water_um2_per_um3": {"400 to 700 nm": 29, "700 to 1350 nm": 2.9}, "mean_interband_ε2_from_800_to_2500_nm": 44}, "ground_state": {"method": "r²SCAN", "program": "dft", "energy_above_hull_meV_per_atom": 44, "magnetic_order": "none"}, "notes_on_the_results": {"notes": ["The free electrons' plasma energy is 4.84 eV (5.0 across c and 4.5 along c). With the transitions between bands, the lowest plasmon lies at 11.23 eV, where the mean ε₁ rises through zero and ε₂, with the free electrons' part, is 0.37.", "Up to 8 eV, the mean ε₂ of the transitions between bands has a local peak of 6.1 at 4.3 eV. It is already over 1 at 0.3 eV, the lowest energy that is looked at, so no onset is given. A clear window, in which it stays under 1 just above the plasmon, is looked for only where the plasmon lies under 5 eV.", "At 633 nm, depending on the polarisation, it reflects 84% across c and 75% along c, a contrast of 9 points.", "Between 0.5 and 5 eV, a small sphere of it in water absorbs with its most prominent peak at 3.09 eV, where its cross-section for each volume is 91 μm² per μm³ and ε is −3.9 + 3.5i. By 5 eV that cross-section has risen further, to 135. The sphere's plasmon needs ε₁ near −3.5 and a small ε₂."]}, "run_times": {"this_property": ["r²SCAN single point with independent-particle optics (12 atoms, 320 k-points, 164 bands, k·p interpolation between the k-points): 85 s on 4 vCPUs (AMD EPYC)."]}}